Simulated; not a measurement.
{"formula": "Sr2RuO4", "space_group": "I4/mmm", "property": "the elastic constants, and the bulk, shear and Young's moduli", "method": {"name": "small strains, starting from the crystal as relaxed in PBEsol", "program": "our DFT code", "run_in": "PBEsol", "as_run": ["Our DFT code strained the relaxed crystal, in PBEsol."], "in_general": "The cell is strained slightly along each independent direction, its atoms are relaxed, and the elastic constants are read from the stresses, in the ground state's own method and magnetic order. The moduli are Hill's means for a dense polycrystal at 0 K. They say how a perfect crystal gives at first, and nothing of when it yields or breaks. Our DFT code, VASP or ABINIT gives the forces and stresses, and our own scripts fit the constants to them. Outside our DFT code they also relax the atoms, and they correct VASP's stress for its cutoff."}, "notes": ["Our DFT code strained the relaxed crystal, in PBEsol."], "values": {"bulk_modulus_in_GPa": 152, "shear_modulus_in_GPa": 68, "Young's_modulus_in_GPa": 177}, "structure": {"cell": {"a": 3.829, "c": 12.686}, "sites": [["Sr", "4e", 0, 0, 0.3526], ["Ru", "2a", 0, 0, 0], ["O", "4c", 0, 0.5, 0], ["O", "4e", 0, 0, 0.1627]], "relaxed_in": "PBEsol", "starting_structure": "a measured one from the Crystallography Open Database"}, "notes_on_the_results": {"notes": ["Elastic constants in GPa (atoms relaxed under strains of about 2%, x along a and y in the plane of a and b): C₁₁ = 261, C₁₂ = 148, C₁₃ = 75.8, C₃₃ = 257, C₄₄ = 64.3, C₆₆ = 59.5.", "A polycrystal, by Hill's mean: bulk modulus 152 GPa, shear modulus 67.9 GPa, Young's modulus 177 GPa, Poisson's ratio 0.31."]}, "run_times": {"this_calculation": ["Our DFT code, PBEsol relaxation in a fixed cell for the elastic constants, 4 runs (7 atoms, 18×18×18 k-mesh): from 29 s to 76 s (both of those: 5 steps) on 16 vCPUs (AMD EPYC), summing to 3.6 min."]}}